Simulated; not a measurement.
{"material": "amorphous SiO₂/largely crystalline HfO₂ with an oxide layer of 50% Ba and 50% Ta", "family": "dipole layers between amorphous silica and largely crystalline hafnia", "design": {"dopant": "Ta", "codopant": "Ba", "share": 50}, "added_cations_1e14_per_cm2": {"Ba": 3.63, "Ta": 3.63}, "method": "Learned potentials made this structure. NEP89 quenched the two films, and PET-MAD relaxed them, and then, with every mass set to 25 u, melted the middle of the stack at 5000 K, held it at 3200 K for 4.5 ps, cooled it to 1400 K in 9 ps and then to 100 K, and relaxed it. r²SCAN at 500 eV (PAW, Γ point, dipole correction) then relaxed it for up to 12 steps, towards 0.12 eV/Å. Atoms tagged 0 stayed where the potentials put them, and those tagged 2 moved as one body. The undoped stacks' and crystalline oxides' values were calculated beforehand in the DFT code, with the same PAW files. A threshold shift is the vacuum step of a blank, which is the same stack with a layer of HfO₂, less this stack's.", "check_against_measurements": "This method missed its check: for six elements, differences between mean shifts were 0.32 V off, where 0.25 was allowed and predicting no change gives 0.44. That supports a large change's direction, and not its size. The other quantities are unchecked. No measured shift was compared for Ba.", "limits": "There is no silicon channel, gate metal or fixed charge, and the layer was put at the interface by hand. The potentials have no explicit long-range electrostatics. PET-MAD's energies favour large dipoles more than r²SCAN's do, so it probably exaggerates differences between layers. The slab's free faces can set its gap. The melt's height is fixed by an assumed volume for each oxide, which the added thickness mostly repeats.", "note": "This is one small glass. Its step scatters from glass to glass by 0.6 to 1.2 V, depending on the layer, so only the mean of many is a prediction. A state's shares are as the DFT code divides it among the atoms, and another division would give other shares.", "zero_of_the_shifts": "The blank only adds HfO₂ to HfO₂, which should shift nothing, yet its vacuum step lies 0.26 ± 0.05 V from that of the stack with no layer, for an unknown cause. So the zero of these shifts is unsure by about that much, and those from the blank were mostly more negative than the measured ones.", "threshold_shift_of_all_cells_V": {"mean": -0.731, "standard_error": 0.082, "cells": 128, "mean_from_the_stack_with_no_layer": -0.466}, "r2SCAN": {"vacuum_step_hafnia_less_silica_eV": -1.175, "slab_gap_eV": 4.02, "highest_filled_state_shares": {"O": 0.95, "Si": 0.0, "Hf": 0.05, "Ba": 0.0, "Ta": 0.0}, "lowest_empty_state_shares": {"O": 0.39, "Si": 0.0, "Hf": 0.61, "Ba": 0.0, "Ta": 0.0}, "threshold_shift_V": -0.191, "largest_force_left_eV_per_angstrom": 0.054, "dopants": {"Ba": {"effective_coordination_number": 5.26, "oxygen_bond_angstrom": 2.75, "share_of_its_oxygens_on_Si": 0.45, "share_of_its_oxygens_on_Hf": 0.35}, "Ta": {"effective_coordination_number": 4.6, "oxygen_bond_angstrom": 1.904, "share_of_its_oxygens_on_Si": 0.17, "share_of_its_oxygens_on_Hf": 0.56}}, "Si_O_Si_bridges": 43, "oxygens_on_one_Si": 11, "O_O_bonds": 0}, "structure_from_the_learned_potentials": {"cell_angstrom": [10.5, 10.5, 30.0], "elements": "O O O O O Si Si O Si Si Si Si O O O O O O Si O O O Si O Si Si O Si Si O O O O O O Si O O O O Si O O O O Si Si Si O O O Si Si Si O O O O O O O Si O O O Si O O Si Si O O Hf O O O Hf Hf O O O O Hf O O Hf O O Hf O Hf O O O Hf O O O O O Hf Hf O O O O O O O Hf O O O O O O O Hf Hf Hf Hf O O O O O Hf O O Hf Hf O O Hf Hf O O Hf Hf O Hf Hf O O Ba O O O O O O Ta O Ta Ba Ta O O O O Ta O Ba O Ba O", "tags": "0001110111010010110000111011001110100011000101001010110000100111100011111221121121211121112222111222211222222112111211222111222222121121121112211111111111111111111111", "positions_angstrom": [[0.65, 7.372, 8.829], [7.923, 1.244, 9.058], [8.606, 9.774, 6.044], [4.38, 3.536, 15.316], [4.992, 9.878, 12.542], [7.773, 6.711, 10.254], [7.054, 9.508, 6.487], [6.611, 6.968, 11.277], [8.065, 2.832, 9.441], [4.009, 3.85, 13.824], [3.577, 5.791, 7.42], [3.394, 9.423, 12.613], [9.646, 9.429, 8.352], [1.666, 3.479, 5.492], [8.915, 7.914, 10.376], [0.365, 2.667, 7.591], [10.342, 4.292, 12.469], [2.349, 6.162, 11.383], [6.63, 6.561, 7.223], [2.725, 1.775, 7.114], [2.504, 6.864, 6.82], [7.392, 6.573, 8.667], [2.696, 2.389, 11.735], [1.445, 1.364, 11.495], [6.634, 3.128, 12.109], [6.426, 0.661, 8.795], [5.736, 0.242, 10.161], [9.867, 4.407, 10.924], [10.016, 9.482, 6.784], [9.395, 3.806, 5.72], [9.388, 2.946, 10.363], [6.802, 3.235, 10.462], [2.522, 10.213, 13.638], [0.58, 0.2, 6.601], [6.559, 1.477, 12.357], [1.262, 1.297, 7.604], [8.175, 3.65, 8.033], [7.003, 2.709, 5.793], [7.808, 3.776, 12.963], [2.71, 3.628, 10.726], [0.353, 3.848, 6.444], [1.536, 0.612, 9.032], [5.041, 6.431, 7.511], [4.065, 1.616, 11.439], [3.737, 4.37, 6.674], [2.607, 6.528, 12.93], [5.783, 1.675, 6.103], [3.136, 2.977, 6.109], [5.258, 3.786, 12.718], [4.432, 2.27, 5.376], [8.776, 7.398, 13.845], [7.929, 3.869, 6.446], [2.159, 5.06, 10.219], [1.582, 0.032, 10.541], [6.676, 9.743, 8.06], [6.801, 7.912, 6.318], [5.627, 1.62, 7.737], [6.175, 0.134, 5.661], [2.695, 5.76, 16.309], [0.434, 5.36, 7.061], [0.163, 8.031, 6.367], [10.159, 8.485, 9.543], [0.304, 9.509, 10.684], [3.543, 5.405, 13.616], [1.226, 6.837, 13.724], [0.928, 6.899, 7.274], [2.892, 5.455, 8.851], [7.207, 5.324, 6.336], [5.325, 0.662, 11.641], [10.363, 2.459, 19.323], [0.584, 4.878, 9.984], [2.634, 3.589, 17.592], [10.253, 7.817, 19.414], [1.562, 0.128, 22.611], [10.306, 8.233, 24.622], [6.902, 9.31, 20.707], [1.073, 4.832, 16.949], [3.309, 1.545, 23.095], [3.57, 7.83, 12.943], [10.274, 6.49, 20.979], [6.811, 0.175, 24.566], [0.578, 3.969, 15.147], [10.307, 6.793, 23.098], [2.918, 6.744, 20.908], [3.284, 9.564, 20.456], [8.545, 0.123, 20.486], [5.058, 7.908, 22.808], [3.377, 8.53, 17.142], [3.228, 7.736, 19.074], [4.99, 3.403, 18.756], [5.059, 9.381, 24.196], [8.57, 5.379, 22.612], [3.308, 0.175, 24.568], [8.555, 7.905, 22.81], [4.252, 4.852, 17.133], [8.763, 6.492, 18.865], [9.006, 1.534, 19.003], [6.805, 8.234, 24.624], [5.058, 2.659, 22.804], [6.81, 5.424, 24.567], [5.059, 4.13, 24.195], [1.374, 10.334, 20.501], [8.469, 4.442, 15.523], [10.311, 5.424, 24.572], [3.309, 5.426, 24.569], [3.309, 8.235, 24.622], [8.57, 0.128, 22.612], [1.561, 5.378, 22.612], [10.311, 0.173, 24.569], [1.546, 5.239, 20.528], [10.22, 9.254, 20.884], [8.559, 2.656, 22.809], [10.296, 1.304, 21.023], [5.141, 0.805, 18.701], [0.051, 3.325, 17.906], [1.558, 7.906, 22.811], [1.362, 1.54, 19.252], [3.33, 2.125, 18.759], [3.307, 6.796, 23.097], [6.806, 6.795, 23.098], [1.559, 9.38, 24.197], [8.657, 9.095, 18.949], [7.07, 6.638, 20.821], [3.892, 1.677, 20.828], [5.063, 0.132, 22.611], [10.31, 2.984, 24.619], [8.559, 9.379, 24.197], [6.807, 2.985, 24.621], [1.561, 2.656, 22.808], [1.561, 4.13, 24.196], [8.429, 5.071, 20.435], [3.311, 2.984, 24.621], [6.78, 1.28, 20.985], [5.205, 10.389, 20.524], [6.808, 1.546, 23.096], [3.003, 3.959, 20.372], [5.824, 10.206, 16.068], [8.562, 4.13, 24.196], [5.001, 3.63, 20.791], [3.23, 0.874, 17.146], [7.036, 7.864, 19.218], [10.31, 1.543, 23.095], [5.06, 5.381, 22.61], [4.374, 6.192, 18.589], [1.507, 1.211, 15.299], [2.838, 9.642, 11.044], [7.881, 4.331, 18.475], [6.886, 3.977, 20.941], [10.284, 3.845, 20.327], [8.629, 5.385, 10.66], [5.172, 8.796, 18.927], [4.543, 9.971, 17.294], [1.37, 8.903, 18.977], [9.495, 3.648, 14.122], [6.216, 6.554, 13.605], [7.929, 5.596, 17.081], [9.49, 1.822, 14.229], [2.776, 2.892, 13.278], [6.208, 5.011, 16.519], [10.417, 9.252, 14.999], [10.295, 7.456, 14.827], [1.27, 6.221, 18.747], [8.914, 10.12, 12.918], [7.097, 7.29, 17.211], [7.058, 2.176, 17.282], [9.999, 6.403, 16.425]]}, "structure_after_r2SCAN": {"cell_angstrom": [10.5, 10.5, 30.0], "elements": "O O O O O Si Si O Si Si Si Si O O O O O O Si O O O Si O Si Si O Si Si O O O O O O Si O O O O Si O O O O Si Si Si O O O Si Si Si O O O O O O O Si O O O Si O O Si Si O O Hf O O O Hf Hf O O O O Hf O O Hf O O Hf O Hf O O O Hf O O O O O Hf Hf O O O O O O O Hf O O O O O O O Hf Hf Hf Hf O O O O O Hf O O Hf Hf O O Hf Hf O O Hf Hf O Hf Hf O O Ba O O O O O O Ta O Ta Ba Ta O O O O Ta O Ba O Ba O", "tags": "0001110111010010110000111011001110100011000101001010110000100111100011111221121121211121112222111222211222222112111211222111222222121121121112211111111111111111111111", "positions_angstrom": [[0.65, 7.372, 8.829], [7.923, 1.244, 9.058], [8.606, 9.774, 6.044], [4.579, 3.596, 15.149], [4.974, 9.926, 12.528], [7.766, 6.723, 10.253], [7.054, 9.508, 6.487], [6.612, 6.995, 11.278], [8.066, 2.826, 9.416], [4.066, 3.869, 13.691], [3.577, 5.791, 7.42], [3.39, 9.426, 12.576], [9.646, 9.429, 8.352], [1.666, 3.479, 5.492], [8.912, 7.914, 10.366], [0.365, 2.667, 7.591], [10.431, 4.302, 12.325], [2.289, 6.228, 11.284], [6.63, 6.561, 7.223], [2.725, 1.775, 7.114], [2.504, 6.864, 6.82], [7.392, 6.573, 8.667], [2.686, 2.387, 11.703], [1.431, 1.364, 11.496], [6.648, 3.162, 12.023], [6.426, 0.661, 8.795], [5.755, 0.214, 10.157], [9.87, 4.417, 10.818], [10.016, 9.482, 6.784], [9.395, 3.806, 5.72], [9.396, 2.939, 10.316], [6.792, 3.247, 10.385], [2.513, 10.172, 13.622], [0.58, 0.2, 6.601], [6.516, 1.521, 12.316], [1.262, 1.297, 7.604], [8.175, 3.65, 8.033], [7.003, 2.709, 5.793], [7.874, 3.738, 12.843], [2.65, 3.657, 10.741], [0.353, 3.848, 6.444], [1.536, 0.612, 9.032], [5.041, 6.431, 7.511], [4.043, 1.632, 11.302], [3.737, 4.37, 6.674], [2.611, 6.553, 12.82], [5.783, 1.675, 6.103], [3.136, 2.977, 6.109], [5.281, 3.856, 12.563], [4.432, 2.27, 5.376], [8.759, 7.47, 13.711], [7.929, 3.869, 6.446], [2.117, 5.07, 10.182], [1.566, 0.034, 10.542], [6.676, 9.743, 8.06], [6.801, 7.912, 6.318], [5.627, 1.62, 7.737], [6.175, 0.134, 5.661], [2.888, 5.832, 16.07], [0.434, 5.36, 7.061], [0.163, 8.031, 6.367], [10.159, 8.484, 9.545], [0.303, 9.501, 10.68], [3.512, 5.386, 13.46], [1.236, 6.916, 13.589], [0.928, 6.899, 7.274], [2.892, 5.455, 8.851], [7.207, 5.324, 6.336], [5.293, 0.694, 11.602], [10.539, 2.476, 18.999], [0.563, 4.879, 9.852], [2.788, 3.649, 17.299], [10.429, 7.863, 19.029], [1.744, 0.177, 22.212], [10.489, 8.282, 24.222], [7.076, 9.363, 20.337], [1.258, 4.863, 16.645], [3.492, 1.594, 22.696], [3.61, 7.828, 12.857], [10.453, 6.548, 20.597], [6.993, 0.224, 24.167], [0.713, 3.952, 14.891], [10.49, 6.842, 22.699], [3.063, 6.818, 20.498], [3.47, 9.612, 20.053], [8.716, 0.16, 20.085], [5.24, 7.957, 22.409], [3.62, 8.593, 16.738], [3.438, 7.832, 18.698], [5.179, 3.462, 18.384], [5.241, 9.43, 23.797], [8.752, 5.429, 22.213], [3.491, 0.225, 24.169], [8.738, 7.955, 22.411], [4.453, 4.922, 16.888], [8.901, 6.55, 18.538], [9.187, 1.555, 18.604], [6.987, 8.283, 24.225], [5.24, 2.708, 22.405], [6.992, 5.473, 24.168], [5.241, 4.18, 23.796], [1.562, 10.369, 20.1], [8.613, 4.486, 15.308], [10.494, 5.474, 24.172], [3.491, 5.475, 24.17], [3.492, 8.285, 24.223], [8.752, 0.177, 22.213], [1.743, 5.427, 22.213], [10.493, 0.223, 24.17], [1.719, 5.286, 20.15], [10.412, 9.309, 20.49], [8.741, 2.706, 22.41], [10.484, 1.376, 20.599], [5.376, 0.866, 18.285], [0.222, 3.35, 17.584], [1.74, 7.955, 22.412], [1.56, 1.566, 18.852], [3.534, 2.166, 18.377], [3.489, 6.845, 22.698], [6.988, 6.844, 22.699], [1.741, 9.43, 23.798], [8.827, 9.139, 18.577], [7.233, 6.682, 20.463], [4.081, 1.722, 20.425], [5.246, 0.181, 22.212], [10.493, 3.033, 24.22], [8.741, 9.429, 23.798], [6.989, 3.034, 24.222], [1.744, 2.706, 22.409], [1.743, 4.179, 23.798], [8.604, 5.114, 20.078], [3.493, 3.033, 24.222], [6.962, 1.338, 20.584], [5.394, 10.459, 20.123], [6.99, 1.596, 22.697], [3.203, 4.033, 20.017], [6.075, 10.257, 15.636], [8.744, 4.179, 23.797], [5.192, 3.687, 20.43], [3.456, 0.929, 16.757], [7.186, 7.918, 18.875], [10.492, 1.592, 22.696], [5.242, 5.43, 22.211], [4.657, 6.308, 18.304], [1.376, 1.095, 15.3], [2.839, 9.654, 11.016], [7.99, 4.397, 18.137], [7.07, 4.022, 20.604], [10.451, 3.886, 19.978], [8.62, 5.386, 10.618], [5.357, 8.891, 18.543], [4.784, 10.04, 16.871], [1.547, 8.954, 18.561], [9.59, 3.623, 13.946], [6.137, 6.708, 13.64], [8.086, 5.699, 16.787], [9.472, 1.807, 14.162], [2.864, 2.833, 13.249], [6.342, 5.209, 16.153], [10.352, 9.346, 14.901], [10.301, 7.557, 14.651], [1.397, 6.251, 18.381], [8.652, 10.128, 12.928], [7.31, 7.433, 16.855], [7.254, 2.272, 16.839], [10.108, 6.45, 16.204]]}, "run_times": ["melt and quench of 2 cells with the learned potential PET-MAD, 64 runs (166 atoms): 1,967 to 9,373 s each on 4 vCPUs (AMD EPYC, Intel Xeon).", "r²SCAN relaxation, 128 runs (166 atoms): 128 to 1,095 s each on 16 vCPUs (AMD EPYC, Intel Xeon).", "HSE06 single point, 4 runs (166 atoms): 546 to 1,048 s each on 16 vCPUs (AMD EPYC, Intel Xeon)."]}